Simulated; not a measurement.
{"formula": "Mn2VGa", "space_group": "Fm-3m", "property": "vacancy", "of": {"defect": "Mn vacancy", "charge": 0}, "method": {"name": "r²SCAN supercell, relaxed in a fixed cell", "program": "dft", "known_error": "In 25 pure metals the vacancy's energy was 0.3 eV from the measured one on average and up to 1.1 eV off; no alloy or metallic compound was checked, and of magnetic compounds only two oxides, whose O vacancies were 0.3 and 0.9 eV too high."}, "notes": ["It is in a ferrimagnetic supercell of 64 atoms that repeats every 10.5 Å.", "In the compound the chemical potential of Mn is at most its element's, and wherever it is lower, the vacancy costs less by as much.", "The remaining notes are on the crystal's structure and ground state.", "r²SCAN can give a metal moments that are too large, or that the real one lacks, and can choose the wrong order.", "r²SCAN's large moments on Mn made several metals' volumes over 5% too large in our tests."], "structure": {"cell": {"a": 6.052}, "sites": [["Mn", "8c", 0.25, 0.25, 0.25], ["V", "4a", 0, 0, 0], ["Ga", "4b", 0.5, 0.5, 0.5]], "relaxed_in": "r²SCAN", "starting_structure": "a calculated one from the Materials Project"}, "values": {"formation_energy_with_its_atom_put_in_its_element_eV": 1.43, "the_same_with_no_atom_moved_eV": 1.58, "element_as": "antiferromagnetic δ-Mn (space group Im-3m, lower in r²SCAN than its usual form)", "change_of_net_moment_muB": -3.7}, "ground_state": {"method": "r²SCAN", "program": "dft", "energy_above_hull_meV_per_atom": 0, "magnetic_order": "ferrimagnetic"}, "notes_on_the_results": {"notes": ["Relaxing moves the nearest atoms: 4 V by 0.04 Å inwards; 4 Ga by 0.11 Å inwards; 6 Mn by 0.04 Å outwards.", "A learned potential (PET-OMat) gave DFT its first guess, and found no other low minimum by pushing the atoms around this vacancy."]}, "run_times": {"this_property": ["The learned potential PET-OMat, relaxations of a supercell with a vacancy (63 atoms, 1 defect position): 23 s on 16 vCPUs (AMD EPYC).", "r²SCAN relaxation in a fixed cell, 2 runs (3×3×3 k-mesh, spin-polarised): 39 s (64 atoms, 4 steps) and 74 s (63 atoms, 5 steps) on 16 vCPUs.", "r²SCAN single point, 2 runs (4 atoms, spin-polarised): 9 s (432 k-points) and 19 s (3,456 k-points) on 4 vCPUs (Intel Xeon).", "r²SCAN single point, 2 runs (63 atoms, spin-polarised): 40 s (3×3×3 k-mesh) and 4.2 min (6×6×6 k-mesh) on 16 vCPUs (Intel Xeon).", "Together these used 1.9 vCPU-hours.", "Its runs, timed or not, include those on the perfect crystal, but not any shared ones behind its element's energy."]}}